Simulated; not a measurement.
{"material": "amorphous C₃₈H₃₁Si₃₁ at 2.325 g/cm³", "nominal_atomic_percent": {"C": 38.0, "H": 31.0, "Si": 31.0}, "how_its_cells_were_made": "Learned potentials (NEPs) cooled 6 melts of about 129 atoms (starting temperature 3400 to 3900 K) at 7.8 to 34 K/ps, at the stated density. Of several coolings of each, the amorphous one of lowest energy was annealed by the learned potential PET-MAD. The amorphous ones were 6 from the NEP fitted to PBEsol. VASP, in r²SCAN+rVV10 without spin, then relaxed each glass's atoms at 0 K. Springs hindered gas molecules from forming while it was hot. The density is an input. So fast a quench leaves far more dangling bonds than a real film has, and the composition may really crystallise or unmix.", "cell": "Number 2 of 6. One cell's values scatter about the glass's.", "atoms_in_the_cell": {"C": 49, "H": 40, "Si": 40}, "structure": {"method": "A learned potential's quench, last relaxed in r²SCAN+rVV10 by our DFT code.", "cubic_cell_side_angstrom": 10.776, "positions_angstrom": {"C": [[0.37, 2.5, 9.74], [2.41, 1.69, 5.6], [4.55, 10.65, 7.22], [0.03, 7.31, 3.42], [4.03, 7.42, 1.59], [10.73, 10.37, 2.53], [2.71, 9.4, 4.67], [4.02, 2.77, 7.93], [6.22, 0.34, 1.79], [6.8, 5.97, 4.17], [7.01, 2.0, 6.72], [10.0, 1.54, 6.89], [2.07, 4.87, 2.15], [6.8, 3.0, 3.37], [4.84, 9.24, 10.13], [6.07, 10.4, 4.79], [1.84, 8.42, 10.39], [10.23, 9.42, 5.4], [5.91, 8.82, 5.06], [2.78, 8.23, 7.68], [7.27, 5.55, 1.35], [2.14, 4.7, 7.05], [3.03, 10.3, 1.72], [3.85, 2.34, 2.67], [8.56, 6.97, 6.2], [6.38, 5.0, 7.15], [0.26, 2.74, 3.15], [4.84, 7.99, 2.79], [8.89, 1.63, 1.23], [4.89, 0.53, 4.32], [10.46, 9.93, 1.2], [10.08, 4.47, 0.78], [8.82, 4.18, 5.55], [9.82, 7.09, 0.23], [9.95, 6.0, 3.17], [8.63, 0.98, 4.27], [3.98, 6.54, 5.48], [9.31, 0.58, 9.16], [8.89, 4.92, 8.86], [7.85, 9.95, 6.97], [10.33, 8.62, 8.3], [3.99, 5.83, 8.69], [8.47, 3.43, 9.25], [1.17, 7.77, 2.45], [7.84, 9.58, 10.36], [8.03, 8.85, 3.07], [1.73, 0.17, 8.27], [4.76, 3.66, 5.39], [6.04, 7.89, 7.94]], "H": [[0.49, 9.76, 5.34], [2.67, 8.76, 6.74], [2.38, 4.05, 9.9], [4.98, 9.07, 2.62], [0.52, 7.16, 4.38], [4.24, 4.1, 0.57], [8.17, 8.75, 1.99], [0.52, 7.05, 6.31], [6.45, 2.88, 0.69], [1.99, 8.86, 5.28], [8.13, 5.55, 9.35], [1.16, 2.35, 2.65], [4.62, 6.76, 0.95], [0.57, 2.79, 4.2], [2.34, 2.66, 0.64], [3.31, 5.93, 4.84], [6.7, 6.48, 1.21], [10.38, 2.25, 6.17], [1.64, 0.02, 7.18], [0.86, 5.67, 9.38], [9.09, 7.7, 10.48], [1.06, 4.65, 6.92], [3.63, 6.42, 9.54], [6.44, 5.96, 9.75], [2.02, 7.38, 10.09], [2.46, 0.25, 1.13], [4.96, 4.88, 2.57], [7.14, 4.98, 0.44], [2.97, 2.12, 3.32], [6.18, 0.92, 9.9], [6.68, 8.24, 8.76], [1.19, 2.17, 10.4], [3.84, 0.85, 9.82], [5.39, 8.3, 10.29], [10.24, 7.7, 8.89], [9.9, 4.0, 5.6], [7.41, 3.45, 9.55], [1.34, 1.52, 5.67], [7.72, 8.63, 0.1], [0.71, 3.45, 9.34]], "Si": [[5.5, 5.39, 5.49], [9.12, 0.09, 0.17], [6.54, 7.76, 3.63], [2.49, 6.53, 2.12], [4.22, 8.18, 4.61], [8.25, 5.23, 7.07], [6.43, 4.78, 2.82], [9.59, 2.9, 10.74], [4.53, 9.02, 8.19], [3.06, 6.42, 7.15], [3.1, 4.22, 8.64], [7.85, 2.6, 4.96], [9.1, 5.89, 1.48], [8.63, 5.81, 4.61], [4.44, 0.57, 2.48], [5.09, 2.49, 4.03], [7.29, 10.58, 3.41], [3.12, 3.23, 6.25], [3.19, 3.55, 1.47], [10.12, 7.94, 6.57], [7.1, 8.29, 6.46], [0.41, 8.24, 0.78], [10.31, 5.53, 10.03], [9.2, 0.09, 5.89], [6.21, 10.45, 10.72], [0.16, 1.17, 8.47], [3.48, 0.22, 5.49], [8.75, 9.73, 8.62], [0.28, 4.48, 2.39], [9.85, 1.32, 2.87], [9.81, 8.9, 3.68], [5.75, 6.12, 8.45], [3.54, 1.0, 8.37], [5.64, 3.24, 7.03], [3.43, 8.91, 0.51], [6.34, 0.24, 6.57], [1.83, 9.54, 2.97], [7.09, 2.03, 1.73], [1.44, 9.11, 8.69], [8.52, 1.99, 8.0]]}}, "density": {"method": "It's an input.", "g_per_cm3": 2.33}, "pressure": {"method": "The static pressure at that density, in r²SCAN+rVV10 by our DFT code.", "known_error": "It was within 1.5 GPa of VASP's in 19 films. It depends on the quench, and isn't a prediction of a deposited film's stress.", "gpa": -1.9}, "thermal_conductivity": {"method": "Calculated by the harmonic theory of Allen and Feldman, in r²SCAN+rVV10 without spin, by our plane-wave PAW DFT code. That relaxed the cell's atoms again at its volume, to 0.003 eV/Å, and found its force constants by perturbation theory, at 500 eV and the k-point (¼, ¼, ¼). They were interpolated to 4×4×4 wavevectors. The long-ranged forces of the Born charges are left out in this cell, where the filled and empty levels at that k-point, which may be a defect's, lie within 0.5 eV, and the levels there are smeared by 0.05 eV. A mode's diffusivity sums its couplings to the others by the heat flux, and we gave that sum's delta function a Gaussian's standard deviation of 1.8 meV, which is four spacings of the lower half of the modes. The modes have Bose–Einstein statistics, and the structure is frozen at every temperature. Anharmonicity, the long free paths of sound waves, any electrons' heat and a film's interfaces are left out.", "known_error": "It failed its check, and can read far too low. For 17 films of silicon nitride, silicon and carbon at room temperature, it gave a median 0.7 of the measured value, and 0.4 to 1.0 for eight in ten. It told them apart no better than one constant does. Hydrogenated silicon came out at a third of the measured value, and a bulk diamond-like carbon at under a tenth. Three carbon films read 0.8 to 1.5 at room temperature, and 0.4 to 0.9 at 100 K.", "cautions": ["Some of these results are doubtful; see the notes after them."], "at_300_k_w_per_m_k": 0.967, "along_x_y_and_z_at_300_k_w_per_m_k": [0.84, 1.19, 0.868], "by_temperature_w_per_m_k": {"100 K": 0.395, "150 K": 0.611, "200 K": 0.769, "250 K": 0.883, "300 K": 0.967, "400 K": 1.08, "500 K": 1.14, "600 K": 1.18}, "notes_on_the_results": {"cautions": ["In this cell, halving or doubling the Gaussian changes the value at 100 K by 16%."]}}, "run_times": ["r²SCAN+rVV10 relaxation, perturbation theory and Allen–Feldman sums in our DFT code (129 atoms): 699 s on 16 vCPUs (AMD EPYC)."]}